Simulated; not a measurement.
{"formula": "ZnSb", "space_group": "Pbca", "property": "relaxed structure and ground state", "method": {"name": "rev-vdW-DF2", "program": "VASP 6.6.1", "in_general": "The crystal is relaxed with density functional theory in VASP, a plane-wave PAW code, using rev-vdW-DF2, a nonlocal van der Waals functional, with spin. DFT starts from a learned potential's guess (PET-MAD or PET-OMat) where that lies near the starting structure, and from the starting structure too where the guess goes far. A few collinear magnetic orders are tried wherever a moment survives, and the relaxation keeps the starting symmetry unless such an order lowers it. All this is at 0 K, for perfectly ordered crystals, without zero-point energy, spin–orbit coupling or a Hubbard U. VASP gives the energies, forces and stresses, and our own optimiser moves the atoms and the cell, with the stress corrected for the finite cutoff."}, "structure": {"cell": {"a": 6.269, "b": 7.764, "c": 8.149}, "sites": [["Zn", "8c", 0.0425, 0.1071, 0.1267], ["Sb", "8c", 0.1418, 0.5835, 0.89]], "relaxed_in": "rev-vdW-DF2", "starting_structure": "a measured one from the Crystallography Open Database", "before_relaxation": {"space_group": "Pbca", "cell": {"a": 6.218, "b": 7.741, "c": 8.115}, "sites": [["Zn", "8c", 0.0461, 0.1115, 0.1327], ["Sb", "8c", 0.142, 0.5841, 0.8917]]}}, "values": {"volume_Å3_per_atom": 24.79, "density_g_per_cm3": 6.27, "formation_energy_eV_per_atom": -0.022, "band_gap_eV": 0.0, "magnetic_order": "none"}, "measured": ["Measured at an unlisted temperature: a = 6.218 Å, b = 7.741 Å and c = 8.115 Å (Wyckoff, Crystal Structures, volume 1, 1963; COD 9008882). The relaxed volume is 1.5% larger. In the measured cell, the relaxed fractional coordinates put every atom within 0.07 Å of its measured place."], "notes_on_the_results": {"notes": ["Relaxed ZnSb: space group Pbca, 16 atoms in the primitive cell, 24.79 Å³ per atom, 6.27 g/cm³", "Neighbours: Zn has 4 Sb at 2.67 to 2.92 Å and 1 Zn at 2.70 Å. Sb has 4 Zn at 2.67 to 2.92 Å and 1 Sb at 2.84 Å.", "Formation energy: −0.022 eV per atom, from hcp Zn (space group P6_3/mmc) and rhombohedral Sb (space group R-3m).", "Magnetism: no moments survive from a start with parallel spins.", "Band gap (rev-vdW-DF2): none, or under 0.05 eV, as the valence and conduction bands touch or nearly do. They are at most 0.01 eV apart, and the search goes no further. The density of states at the Fermi level, averaged over about 0.1 eV, is under 0.02 per eV per atom."]}, "run_times": {"this_calculation": ["VASP, rev-vdW-DF2 single point, 3 runs (16 atoms): from 2.3 min (3×3×3 k-mesh, spin-polarised, light settings) to 3.1 min (64 k-points) on 32 vCPUs (AMD EPYC), summing to 8.1 min.", "The learned potential PET-OMat, finite-difference Hessian to precondition DFT's relaxation, 2 runs (16 atoms): 8 to 10 s each on 4 vCPUs.", "VASP, rev-vdW-DF2 relaxation, 2 runs (16 atoms): 7.8 min (48 k-points, 6 steps) and 8.0 min (24 k-points, 5 steps) on 32 vCPUs.", "VASP, rev-vdW-DF2 single point with band energies (16 atoms, 48 k-points, bands at 392 k-points): 28 min on 32 vCPUs (Intel Xeon).", "Together these used 27 vCPU-hours."]}}